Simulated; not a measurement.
{"formula": "ZnGa8", "space_group": "I4/mmm", "property": "optical response and colour of a metal", "method": {"name": "r²SCAN", "program": "dft", "known_error": "In our tests on 21 metals, its reflectance near 633 nm missed the measured one by 4 percentage points in the median, but by 19 to 28 in copper, TiN and AuAl₂, and in an earlier test by 38 in VN."}, "notes": ["The spectrum is that of independent particles, without local fields or spin–orbit coupling. The free electrons' damping isn't calculated, but taken as 0.1 eV. The transitions between bands are smeared by 0.1 eV, and their lifetimes, which would smooth peaks and dips, are left out.", "A reflectance is a flat surface's at normal incidence, and the colour is that of its mirror reflection in daylight. They and ε are means over polarisations. The film is free-standing and has that mean ε, and the sunlight is AM1.5G. The sphere is far smaller than the wavelength, and a value for a range is a mean over photon energy. The dip is the lowest clear local minimum from 390 to 750 nm, and its place is only rough.", "The lowest plasmon is taken as the first energy at which ε₁ rises through zero with an ε₂ under 2, or under 5 if that zero is sharp. The strongest peak of energy loss can lie far higher. Over 8 eV ε₁ often grazes zero, so the plasmon can be many eV wide, and another zero could have counted. Its energy hasn't been tested against measurement."], "caution": "The crystal's structure or ground state is in some doubt; see the notes after the results.", "values": {"unscreened_plasma_energy_of_free_electrons_eV": 11.69, "least_unscreened_plasma_energy_over_polarisations_eV": 10.78, "polarisation_of_plasmon_and_onset": "along c", "lowest_plasmon_eV": 13.56, "interband_onset_eV": null, "reflectance_percent": {"450 nm": 90, "550 nm": 89, "633 nm": 90, "650 nm": 90}, "permittivity_at_633_nm": {"ε1": -44, "ε2": 15}, "dip_in_reflectance": {"wavelength_nm": 580, "reflectance_percent": 88}, "interband_ε2": {"0.5 eV": 128, "0.75 eV": 49, "1 eV": 24, "1.25 eV": 16, "1.5 eV": 13, "2 eV": 13, "3 eV": 5.4, "5 eV": 1.0}, "plasmonic_quality_−ε1/ε2_at_633_nm": 3.0, "colour_CIELAB": {"L*": 95, "a*": 0, "b*": -1, "C*": 1}, "sunlight_absorbed_by_an_opaque_piece_percent": 7, "daylight_through_a_10_nm_film_percent": 11, "width_of_hyperbolic_range_eV": 0.0, "absorption_of_a_small_sphere_in_water_um2_per_um3": {"400 to 700 nm": 3.0, "700 to 1350 nm": 0.53}, "mean_interband_ε2_from_800_to_2500_nm": 37}, "structure": {"cell": {"a": 10.981, "c": 2.665}, "sites": [["Zn", "2a", 0, 0, 0], ["Ga", "8h", 0.3365, 0.3365, 0], ["Ga", "8i", 0.3314, 0, 0]], "relaxed_in": "r²SCAN", "starting_structure": "a calculated one from the Alexandria database"}, "ground_state": {"method": "r²SCAN", "program": "dft", "energy_above_hull_meV_per_atom": 149, "magnetic_order": "none"}, "notes_on_the_results": {"notes": ["The free electrons' plasma energy is 11.69 eV (10.8 across c and 13.3 along c). The plasmon is given for light polarised along c, where the crystal conducts best. With the transitions between bands, the lowest plasmon lies at 13.56 eV, where that polarisation's ε₁ rises through zero and ε₂, with the free electrons' part, is 0.08.", "For light polarised along c, the ε₂ of the transitions between bands is already over 1 at 0.3 eV, the lowest energy that is looked at, so no onset is given. But it falls under 1 higher up. Counting only energies below 5 eV, it stays there longest from 2.64 eV, and that stretch lasts up to 20 eV, as far as is looked. A clear window, in which it stays under 1 just above the plasmon, is looked for only where the plasmon lies under 5 eV.", "At 633 nm, by axis, ε is −35 + 20i across c and −62 + 4.7i along c. Depending on the polarisation, it reflects 86% across c and 98% along c, a contrast of 12 points.", "The absorption of a small sphere of it in water has no strong, clear peak between 0.5 and 5 eV, but rises to 32 μm² per μm³ by 5 eV. The sphere's plasmon needs ε₁ near −3.5 and a small ε₂.", "The remaining notes are on the crystal's structure and ground state.", "The crystal's relaxation moved far from the starting structure.", "Another structure of this formula, one from Alexandria in space group I4/mmm too but with its atoms arranged differently, lies 10 meV per atom below the crystal."]}, "run_times": {"this_property": ["r²SCAN single point with independent-particle optics (9 atoms, 648 k-points, 108 bands, k·p interpolation between the k-points): 6.5 min on 4 vCPUs (Intel Xeon)."]}}